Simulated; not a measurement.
{"formula": "MgS", "space_group": "P6_3mc", "property": "infrared spectrum", "method": {"name": "r²SCAN, from the harmonic vibrations at Γ and the Born charges", "program": "dft", "known_error": "In our tests of r²SCAN on 200 measured infrared and Raman lines of 41 crystals, half of the frequencies were within 1.6% and nine in ten within 7%, soft ones worst, but no intensity was compared with a measurement."}, "notes": ["By symmetry, the optical modes are 6E2, seen in Raman spectra alone; 5A1 + 5E1, seen in both Raman and infrared spectra; and 6B1, seen in neither.", "Only a few kinds of bond are examined in naming a mode's motion, so it may also stretch others.", "The lines are at their harmonic, transverse frequencies. Stability away from Γ wasn't calculated. Intensities are areas, averaged over directions and for a mole of the formula as it's written. A relative one has the largest as 100, and is null where symmetry forbids the line. Brackets give the direction of the field that is absorbed. Only the main shares of the kinetic energy are given.", "The remaining notes are on the crystal's structure and ground state.", "The gap in r²SCAN is typically 20 to 30% too narrow, by our tests."], "values": {"infrared_active_lines": 10, "strongest_line_cm-1": 338, "its_intensity_km_per_mol": 408, "total_intensity_km_per_mol": 760, "highest_polar_longitudinal_frequency_cm-1": 434, "lines": [{"frequency_cm-1": 47, "symmetry": "E2", "relative_intensity": null, "raman_active": true, "kinetic_energy": "S 56%, Mg 44%"}, {"frequency_cm-1": 48, "symmetry": "E2", "relative_intensity": null, "raman_active": true, "kinetic_energy": "S 57%, Mg 43%"}, {"frequency_cm-1": 78, "symmetry": "E1 (⊥ c)", "relative_intensity": 0, "raman_active": true, "kinetic_energy": "S 56%, Mg 44%"}, {"frequency_cm-1": 80, "symmetry": "E1 (⊥ c)", "relative_intensity": 0, "raman_active": true, "kinetic_energy": "S 56%, Mg 44%"}, {"frequency_cm-1": 89, "symmetry": "E2", "relative_intensity": null, "raman_active": true, "kinetic_energy": "S 55%, Mg 45%"}, {"frequency_cm-1": 116, "symmetry": "B1", "relative_intensity": null, "raman_active": false, "kinetic_energy": "S 58%, Mg 42%"}, {"frequency_cm-1": 118, "symmetry": "B1", "relative_intensity": null, "raman_active": false, "kinetic_energy": "S 58%, Mg 42%"}, {"frequency_cm-1": 217, "symmetry": "A1 (∥ c)", "relative_intensity": 0, "raman_active": true, "kinetic_energy": "S 61%, Mg 39%"}, {"frequency_cm-1": 221, "symmetry": "A1 (∥ c)", "relative_intensity": 0, "raman_active": true, "kinetic_energy": "S 62%, Mg 38%"}, {"frequency_cm-1": 281, "symmetry": "B1", "relative_intensity": null, "raman_active": false, "kinetic_energy": "S 78%, Mg 22%"}, {"frequency_cm-1": 332, "symmetry": "A1 (∥ c)", "relative_intensity": 63, "raman_active": true, "kinetic_energy": "Mg 57%, S 43%", "motion": "stretches Mg–S"}, {"frequency_cm-1": 333, "symmetry": "E2", "relative_intensity": null, "raman_active": true, "kinetic_energy": "Mg 55%, S 45%", "motion": "stretches Mg–S"}, {"frequency_cm-1": 333, "symmetry": "E1 (⊥ c)", "relative_intensity": 1, "raman_active": true, "kinetic_energy": "Mg 56%, S 44%", "motion": "stretches Mg–S"}, {"frequency_cm-1": 334, "symmetry": "E1 (⊥ c)", "relative_intensity": 22, "raman_active": true, "kinetic_energy": "Mg 56%, S 44%", "motion": "stretches Mg–S"}, {"frequency_cm-1": 334, "symmetry": "E2", "relative_intensity": null, "raman_active": true, "kinetic_energy": "Mg 56%, S 44%", "motion": "stretches Mg–S"}, {"frequency_cm-1": 337, "symmetry": "E2", "relative_intensity": null, "raman_active": true, "kinetic_energy": "Mg 57%, S 43%", "motion": "stretches Mg–S"}, {"frequency_cm-1": 338, "symmetry": "E1 (⊥ c)", "relative_intensity": 100, "raman_active": true, "kinetic_energy": "Mg 57%, S 43%", "motion": "stretches Mg–S"}, {"frequency_cm-1": 339, "symmetry": "B1", "relative_intensity": null, "raman_active": false, "kinetic_energy": "Mg 78%, S 22%", "motion": "stretches Mg–S"}, {"frequency_cm-1": 377, "symmetry": "A1 (∥ c)", "relative_intensity": 0, "raman_active": true, "kinetic_energy": "Mg 61%, S 39%", "motion": "stretches Mg–S"}, {"frequency_cm-1": 381, "symmetry": "A1 (∥ c)", "relative_intensity": 0, "raman_active": true, "kinetic_energy": "Mg 62%, S 38%", "motion": "stretches Mg–S"}, {"frequency_cm-1": 416, "symmetry": "B1", "relative_intensity": null, "raman_active": false, "kinetic_energy": "Mg 57%, S 43%", "motion": "stretches Mg–S"}, {"frequency_cm-1": 419, "symmetry": "B1", "relative_intensity": null, "raman_active": false, "kinetic_energy": "Mg 58%, S 42%", "motion": "stretches Mg–S"}]}, "measured": ["Measured on MgS (NaCl type, Fm-3m): zone-centre LO phonon 430 cm⁻¹."], "structure": {"cell": {"a": 4.011, "c": 19.543}, "sites": [["Mg", "2a", 0, 0, 0], ["Mg", "2b", "1/3", "2/3", 0.166], ["Mg", "2b", "1/3", "2/3", 0.833], ["S", "2a", 0, 0, 0.1253], ["S", "2b", "1/3", "2/3", 0.2916], ["S", "2b", "1/3", "2/3", 0.9586]], "relaxed_in": "r²SCAN", "starting_structure": "a calculated one from the Alexandria database"}, "ground_state": {"method": "r²SCAN", "program": "dft", "energy_above_hull_meV_per_atom": 29, "magnetic_order": "none"}, "notes_on_the_results": {"notes": ["The Born charges, as means over directions and each element's atoms, are 1.90 for Mg and −1.90 for S.", "The remaining notes are on the crystal's structure and ground state.", "The crystal lies 29 meV per atom above another structure of this formula, a measured one (COD 9008672) in space group Fm-3m."]}, "run_times": {"this_property": ["r²SCAN DFPT Γ-point phonons, permittivity and Born charges with their ground state (12 atoms, 72 k-points, further k-points of its own for the field's response): 44 s on 16 vCPUs (Intel Xeon)."]}}